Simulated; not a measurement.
{"formula": "Pt3InGa2", "space_group": "P2_1/m", "property": "optical response and colour of a metal", "method": {"name": "r²SCAN", "program": "dft", "known_error": "In our tests on 21 metals, its reflectance near 633 nm missed the measured one by 4 percentage points in the median, but by 19 to 28 in copper, TiN and AuAl₂, and in an earlier test by 38 in VN."}, "notes": ["The spectrum is that of independent particles, without local fields or spin–orbit coupling. The free electrons' damping isn't calculated, but taken as 0.1 eV. The transitions between bands are smeared by 0.1 eV, and their lifetimes, which would smooth peaks and dips, are left out.", "A reflectance is a flat surface's at normal incidence, and the colour is that of its mirror reflection in daylight. They and ε are means over polarisations. The film is free-standing and has that mean ε, and the sunlight is AM1.5G. The sphere is far smaller than the wavelength, and a value for a range is a mean over photon energy.", "The lowest plasmon is taken as the first energy at which ε₁ rises through zero with an ε₂ under 2, or under 5 if that zero is sharp. The strongest peak of energy loss can lie far higher. Over 8 eV ε₁ often grazes zero, so the plasmon can be many eV wide, and another zero could have counted. Its energy hasn't been tested against measurement."], "structure": {"cell": {"a": 6.819, "b": 4.009, "c": 7.956, "beta": 106.29}, "sites": [["Pt", "2e", 0.1109, 0.25, 0.1324], ["Pt", "2e", 0.2151, 0.25, 0.4961], ["Pt", "2e", 0.3456, 0.25, 0.8617], ["In", "2e", 0.5271, 0.25, 0.3332], ["Ga", "2e", 0.7287, 0.25, 0.9734], ["Ga", "2e", 0.965, 0.25, 0.6827]], "relaxed_in": "r²SCAN", "starting_structure": "a calculated one from the Alexandria database"}, "values": {"unscreened_plasma_energy_of_free_electrons_eV": 5.29, "least_unscreened_plasma_energy_over_polarisations_eV": 3.79, "polarisation_of_plasmon_and_onset": "in the direction in which the crystal conducts best", "lowest_plasmon_eV": 13.77, "interband_onset_eV": null, "reflectance_percent": {"450 nm": 49, "550 nm": 53, "633 nm": 54, "650 nm": 55}, "permittivity_at_633_nm": {"ε1": -0.38, "ε2": 17}, "interband_ε2": {"0.5 eV": 50, "0.75 eV": 29, "1 eV": 28, "1.25 eV": 24, "1.5 eV": 19, "2 eV": 16, "3 eV": 14, "5 eV": 8.2}, "plasmonic_quality_−ε1/ε2_at_633_nm": 0.02, "colour_CIELAB": {"L*": 78, "a*": 0, "b*": 4, "C*": 4}, "sunlight_absorbed_by_an_opaque_piece_percent": 41, "daylight_through_a_10_nm_film_percent": 27, "width_of_hyperbolic_range_eV": 0.0, "absorption_of_a_small_sphere_in_water_um2_per_um3": {"400 to 700 nm": 16, "700 to 1350 nm": 5.5}, "mean_interband_ε2_from_800_to_2500_nm": 28}, "ground_state": {"method": "r²SCAN", "program": "dft", "energy_above_hull_meV_per_atom": 58, "magnetic_order": "none"}, "notes_on_the_results": {"notes": ["The free electrons' plasma energy is 5.29 eV (6.4 along b, 5.3 at 4° from a and 3.8 nearly perpendicular to the ab plane). The plasmon is given for light polarised in the direction in which the crystal conducts best. With the transitions between bands, the lowest plasmon lies at 13.77 eV, where that polarisation's ε₁ rises through zero and ε₂, with the free electrons' part, is 1.5.", "For light polarised in the direction in which the crystal conducts best, the ε₂ of the transitions between bands is already over 1 at 0.3 eV, the lowest energy that is looked at, so no onset is given. A clear window, in which it stays under 1 just above the plasmon, is looked for only where the plasmon lies under 5 eV.", "At 633 nm, by axis, ε is −6.8 + 15i along b, −5.1 + 19i at 5° from a and 11 + 16i nearly perpendicular to the ab plane. Depending on the polarisation, the reflectance runs from 44 to 60%, a contrast of 15 points by the unrounded values.", "The absorption of a small sphere of it in water has no strong, clear peak between 0.5 and 5 eV, but rises to 62 μm² per μm³ by 5 eV. The sphere's plasmon needs ε₁ near −3.5 and a small ε₂.", "From 1.10 eV to 3.49 eV, ε₁ is negative for one polarisation and positive for another, and that is the widest of several such stretches. But to count as hyperbolic it has to be larger in size than ε₂ in both, and no such range is 0.05 eV wide. Within that stretch it comes nearest at 1.72 eV, where ε is −12 + 18i along b and 9.9 + 14i perpendicular to the ab plane."]}, "run_times": {"this_property": ["r²SCAN single point with independent-particle optics (12 atoms, 280 k-points, 140-point k-mesh for the optics, 188 bands, k·p interpolation between the k-points): 65 s on 16 vCPUs (Intel Xeon)."]}}